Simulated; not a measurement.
{"formula": "PuICl2", "space_group": "Cmcm", "property": "magnetic ground state among collinear orders", "method": {"name": "r²SCAN+rVV10", "program": "dft", "known_error": "On compounds of Ce, Yb and the actinides in our tests, it told rightly whether a magnet has a net moment or is an antiferromagnet in 29 of 41, and gave moments to 30 of 43 that have no magnetic order."}, "notes": ["The moments are spins alone, and a site's is that within a sphere whose radius is about 0.4 of its atom's shortest bond.", "The values with spin–orbit coupling rest on a further run, with no atom moved and the spins started along c. All the others leave it out. A small change in an actinide's spin doesn't show that the coupling matters little.", "A partly filled 5f shell has several states in r²SCAN, and a calculation can end in one that is up to 0.1 eV per atom above the lowest, with another gap and another ranking of the magnetic orders.", "The moments on plutonium are the spins alone, without the orbital moment, which opposes the spin and is usually as large or larger. The real moments on plutonium, and their order, may be quite different, or they may vanish. With five 5f electrons plutonium's real moment is about 1 μB at most, and with six it is zero, so a larger spin here doesn't mean a larger real moment.", "r²SCAN puts the filled 5f levels of plutonium too high and the empty ones too low, so the real gap may be much wider than r²SCAN's, as it was by 1.5 to 2 eV in our tests of three dioxides."], "caution": "Some of these results are doubtful; see the notes after them.", "values": {"magnetic_order": "ferromagnetic", "kind_of_order_is_decided_in_this_method": true, "net_moment_μB_per_formula_unit": 5.0, "magnetisation_T": 0.54, "site_moments_μB": {"Pu": 4.8, "I": -0.04}, "with_spin_orbit": {"sizes_of_spin_moments_μB": {"Pu": 4.65}, "net_spin_moment_μB_per_formula_unit": 4.87}, "without_it_on_the_same_k_points": {"sizes_of_spin_moments_μB": {"Pu": 4.8}, "net_spin_moment_μB_per_formula_unit": 5.0}, "list_of_orders": [{"order": "parallel spins", "energy_meV_per_magnetic_atom": 0}, {"order": "spins opposed in none of the Pu–Pu pairs at 4.42 Å, half at 4.82 Å, none at 6.18 Å and half at 6.95 Å", "energy_meV_per_magnetic_atom": 1.7}, {"order": "spins opposed in half of the Pu–Pu pairs at 4.42 Å, 1/4 at 4.82 Å, 1/4 at 6.18 Å and 1/4 at 6.95 Å", "energy_meV_per_magnetic_atom": 3.1}, {"order": "spins opposed in none of the Pu–Pu pairs at 4.42 Å, all at 4.82 Å, none at 6.18 Å and all at 6.95 Å", "energy_meV_per_magnetic_atom": 3.4}, {"order": "spins opposed in all of the Pu–Pu pairs at 4.42 Å, half at 4.82 Å, half at 6.18 Å and half at 6.95 Å", "energy_meV_per_magnetic_atom": 5.4}]}, "structure": {"cell": {"a": 4.417, "b": 11.535, "c": 8.54}, "sites": [["Pu", "4c", 0, 0.2622, 0.25], ["I", "4c", 0, 0.5509, 0.25], ["Cl", "8f", 0, 0.16, 0.5626]], "relaxed_in": "r²SCAN+rVV10", "starting_structure": "a calculated one from the Alexandria database"}, "ground_state": {"method": "r²SCAN+rVV10", "program": "dft", "energy_above_hull_meV_per_atom": 12}, "notes_on_the_results": {"notes": ["A run with spin–orbit coupling can settle in several states, so it was started both afresh and from the saved density of a run without the coupling. The start from the density gives the values with the coupling, since it ended 24 meV per Pu atom below the fresh start, which had a gap of 0.40 eV. These starts can't rule out a still lower state. Each run that read the density was on the DFT code, and its time includes a repeat of the run that saved it.", "By their coarse meshes of k-points, the list's energies can be several meV off.", "The crystal's relaxation moved far from the starting structure.", "The crystal's strongest bonds, judged by their lengths, formed layers before its relaxation, and now form a three-dimensional network.", "This is the lowest state found from 16 collinear starts. The list's distances and energies, per Pu, are from rougher runs with fewer k-points, on the structure relaxed from parallel spins. With the full k-points, and relaxed only where that promised a gain, the best other state of short period (spins opposed in none of the pairs at 4.42 Å, all at 4.82 Å, none at 6.18 Å and all at 6.95 Å) lies 3.4 meV per Pu higher. An order that turns over less often, as with two layers up and two down, or unevenly, as with one spin in four, lies closer to parallel spins, at +1.7 meV per Pu with the full k-points, but isn't counted as the best other state. At least one more order whose period is longer than the shortest in its direction lies closer too, and isn't counted either. The list leaves out further states, from +5.6 up."]}}